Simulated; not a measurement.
{"formula": "CuBS2", "space_group": "P2_1", "property": "Raman spectrum", "method": {"name": "harmonic modes at Γ, from force constants, Born charges and Raman tensors by perturbation theory in r²SCAN, with Placzek's formula for a powder's areas at 532 nm and 300 K, off resonance", "program": "The DFT code, with our own scripts for the modes, their symmetries and their areas", "known_error": "In our tests on 40 insulators, half of 110 measured Raman lines were met within 1.4%, and nine in ten within 7%; the line of largest area was the one that is measured strongest in 8 of 10 crystals (whose spectra we took from memory), and no efficiency was set against a measured one."}, "notes": ["Strongest means of largest area. Widths aren't calculated, and a narrow line may stand taller.", "Only a few kinds of bond are examined in naming a mode's motion, so it may also stretch others.", "Copper's filled 3d levels lie too high in r²SCAN, which often makes the gap far too narrow, so the electrons' response may be several times too large.", "Stability away from Γ wasn't calculated.", "The remaining notes are on the crystal's structure and ground state.", "r²SCAN puts Cu's and Ag's filled d levels too high, so such a compound's gap is typically 0.6 to 1.1 eV too narrow, and can close."], "caution": "Some of these results are doubtful; see the notes after them.", "structure": {"cell": {"a": 3.927, "b": 4.74, "c": 6.786, "beta": 91.99}, "sites": [["Cu", "2a", 0.2232, 0, 0.1465], ["B", "2a", 0.0788, 0.1446, 0.63], ["S", "2a", 0.1968, 0.3287, 0.3977], ["S", "2a", 0.2686, 0.2554, 0.8613]], "relaxed_in": "r²SCAN", "starting_structure": "a calculated one from the Alexandria database"}, "values": {"lines_allowed_by_symmetry": 21, "strongest_line_cm-1": 894, "strongest_line_percent_of_area": 37, "strongest_line_efficiency_1e-9_per_cm_per_sr": 5400, "total_efficiency_1e-9_per_cm_per_sr": 15000, "lines": [{"frequency_cm-1": 84, "symmetry": "A", "area_percent_of_strongest": 20, "kinetic_energy_and_motion": "Cu 76%, S 19%"}, {"frequency_cm-1": 94, "symmetry": "A", "area_percent_of_strongest": 12, "kinetic_energy_and_motion": "Cu 75%, S 22%"}, {"frequency_cm-1": 100, "symmetry": "B", "area_percent_of_strongest": 11, "kinetic_energy_and_motion": "Cu 52%, S 40%"}, {"frequency_cm-1": 128, "symmetry": "B", "area_percent_of_strongest": 1, "kinetic_energy_and_motion": "Cu 73%, S 24%"}, {"frequency_cm-1": 158, "symmetry": "A", "area_percent_of_strongest": 12, "kinetic_energy_and_motion": "Cu 51%, S 34%"}, {"frequency_cm-1": 180, "symmetry": "B", "area_percent_of_strongest": 4, "kinetic_energy_and_motion": "Cu 50%, S 42%"}, {"frequency_cm-1": 184, "symmetry": "A", "area_percent_of_strongest": 27, "kinetic_energy_and_motion": "S 85%"}, {"frequency_cm-1": 246, "symmetry": "A", "area_percent_of_strongest": 6, "kinetic_energy_and_motion": "S 60%, B 28%"}, {"frequency_cm-1": 271, "symmetry": "B", "area_percent_of_strongest": 7, "kinetic_energy_and_motion": "S 89%"}, {"frequency_cm-1": 283, "symmetry": "B", "area_percent_of_strongest": "<1", "kinetic_energy_and_motion": "S 73%, Cu 21%"}, {"frequency_cm-1": 291, "symmetry": "A", "area_percent_of_strongest": 10, "kinetic_energy_and_motion": "S 67%, Cu 17%, B 15%"}, {"frequency_cm-1": 317, "symmetry": "A", "area_percent_of_strongest": 12, "kinetic_energy_and_motion": "B 50%, S 48%"}, {"frequency_cm-1": 331, "symmetry": "A", "area_percent_of_strongest": 26, "kinetic_energy_and_motion": "S 87%"}, {"frequency_cm-1": 344, "symmetry": "B", "area_percent_of_strongest": 5, "kinetic_energy_and_motion": "S 85%"}, {"frequency_cm-1": 397, "symmetry": "B", "area_percent_of_strongest": 3, "kinetic_energy_and_motion": "B 75%, S 23%"}, {"frequency_cm-1": 422, "symmetry": "A", "area_percent_of_strongest": 7, "kinetic_energy_and_motion": "S 94%"}, {"frequency_cm-1": 458, "symmetry": "B", "area_percent_of_strongest": "<1", "kinetic_energy_and_motion": "S 99%"}, {"frequency_cm-1": 712, "symmetry": "A", "area_percent_of_strongest": 6, "kinetic_energy_and_motion": "B 78%, S 22%; stretches B–S"}, {"frequency_cm-1": 798, "symmetry": "B", "area_percent_of_strongest": "<1", "kinetic_energy_and_motion": "B 86%; stretches B–S"}, {"frequency_cm-1": 839, "symmetry": "B", "area_percent_of_strongest": 1, "kinetic_energy_and_motion": "B 82%, S 18%; stretches B–S"}, {"frequency_cm-1": 894, "symmetry": "A", "area_percent_of_strongest": 100, "kinetic_energy_and_motion": "B 84%, S 16%; stretches B–S"}], "optical_modes_by_where_symmetry_allows_them": {"Raman and infrared": "11A + 10B"}, "mean_electronic_permittivity": 8.2}, "ground_state": {"method": "r²SCAN", "program": "dft", "energy_above_hull_meV_per_atom": 68, "magnetic_order": "none"}, "notes_on_the_results": {"notes": ["In the vibration at 894 cm⁻¹, with the largest move of an atom taken as 0.1 Å, the first-order changes of length include −0.07 to +0.12 Å for B–S (1.79 to 1.87 Å long, and changing most at 1.79).", "For the three strongest lines, the sites with at least 15% of the kinetic energy are: B (84%) in the A line at 894 cm⁻¹; S1 (81%) in the A line at 184 cm⁻¹; S2 (67%) and S1 (20%) in the A line at 331 cm⁻¹. An element's sites are numbered in the structure's order.", "With a least direct gap of only 1.21 eV in r²SCAN, the Raman strengths are rough, and in our test a gap of 1.2 eV gave ZnO the wrong strongest line. They grow fast as a gap narrows, so any error in the gap shows in them, and a laser of 2.33 eV that is near the real gap, or above it, gives other strengths, by resonance.", "Polar modes are given at their transverse frequencies, with only the Raman area that is scattered within about 15 cm⁻¹ of those. Their longitudinal and oblique waves scatter at other frequencies, up to 902 cm⁻¹, and are left out of the lines, the total and the shares.", "The remaining notes are on the crystal's structure and ground state.", "The crystal lies 68 meV per atom above another structure of this formula, one from the Materials Project in space group I-42d."]}, "run_times": {"this_property": ["r²SCAN DFPT Γ-point phonons, permittivity and Born charges with their ground state (8 atoms, 180 k-points, further k-points of its own for the field's response): 38 s on 16 vCPUs (AMD EPYC).", "r²SCAN DFPT Raman tensors and χ⁽²⁾ with their ground state (8 atoms, 120 k-points, 315-point k-mesh for the density and further k-points of its own for the field's response): 1.7 min on 16 vCPUs (AMD EPYC).", "Together these used 38 vCPU-minutes."]}}